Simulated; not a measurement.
{"formula": "Li2PaUO6", "space_group": "R-3", "property": "relaxed structure and formation energy", "method": {"name": "r²SCAN", "program": "dft", "known_error": "On compounds of Pa to Cm in our tests, with or without rVV10, it missed over 50 measured formation enthalpies by 0.07 to 0.08 eV per atom and 147 volumes by 2.2% on average. Its competing phases and elements may have used any of our builds. Put on one zero, their energies agreed within 0.13 meV per atom in nine of ten, but about one magnetic run in fifty ended in another state."}, "notes": ["A learned potential took the relaxation's first steps, and DFT finished it. No distortion of lower symmetry was looked for, except any that an order of spins or orbitals brings, so the crystal may be unstable against one.", "The values with spin–orbit coupling rest on a further run, with no atom moved and the spins started along c. All the others leave it out. With Pa to Cm we haven't tested the coupling's effect on the formation energy against measurement, and it can differ much between functionals and between programs.", "The hull is built from a list of measured and predicted phases of these elements, in the same method. Most of those were relaxed by a learned potential and then loosely by DFT, which in a few left the potential's cell as it was.", "In our tests the cohesive energies of Th to Cm missed by up to 1 eV per atom.", "The formation energy is relative to bcc Li, tetragonal Pa, α-U and O₂ molecules.", "Our list of phases has no other structure of this formula, so none was compared.", "Few compounds of Pa have been made, so a missing competing phase is likelier than usual.", "A partly filled 5f shell has several states in r²SCAN, and a calculation can end in one that is up to 0.1 eV per atom above the lowest, with another gap and another ranking of the magnetic orders.", "The moments on uranium are the spins alone, without the orbital moment, which opposes the spin and is usually as large or larger. The real moments on uranium, and their order, may be quite different, or they may vanish.", "Protactinium and uranium have no stable isotopes, so this crystal is radioactive.", "With spin–orbit coupling a gap in r²SCAN is usually too narrow, so it needn't be nearer the real one than the gap without.", "r²SCAN can choose the wrong magnetic order, or give one to a crystal that really has none."], "caution": "Some of these results are doubtful; see the notes after them.", "structure": {"cell": {"a": 5.429, "c": 15.277}, "sites": [["Li", "6c", 0, 0, 0.2273], ["Pa", "3a", 0, 0, 0], ["U", "3b", 0, 0, 0.5], ["O", "18f", 0.0045, 0.3554, 0.7533]], "relaxed_in": "r²SCAN", "before_relaxation": {"source": "a calculated one from the Alexandria database", "space_group": "R-3", "cell": {"a": 5.482, "c": 15.338}, "sites": [["Li", "6c", 0, 0, 0.222], ["Pa", "3a", 0, 0, 0], ["U", "3b", 0, 0, 0.5], ["O", "18f", 0.0061, 0.3604, 0.754]]}}, "values": {"formation_energy_eV_per_atom": -3.28, "energy_above_hull_meV_per_atom": 22, "cohesive_energy_eV_per_atom": 6.48, "band_gap_eV": 1.66, "gap_is_direct": true, "least_direct_gap_eV": 1.66, "density_g_per_cm3": 7.4, "volume_Å3_per_atom": 13.0, "magnetic_order": "ferromagnetic", "kind_of_order_is_decided_in_this_method": false, "net_moment_μB_per_formula_unit": 1.0, "formation_energy_with_spin_orbit_eV_per_atom": -3.306, "band_gap_with_spin_orbit_eV": 1.36, "dimensions_of_bonding": 3, "is_polar": false, "nearest_neighbours_Å": {"Li–O": 1.94, "U–O": 2.16, "Pa–O": 2.19}, "neighbours": {"Li": "6 O (3 at 1.94 and 3 at 2.77 Å) [LiO₆ octahedron, uneven bonds, angles 66 to 118°]", "Pa": "6 O at 2.19 Å [PaO₆ octahedron]", "U": "6 O at 2.16 Å [UO₆ octahedron]", "O": "2 Li at 1.94 and 2.77 Å, 1 U at 2.16 Å and 1 Pa at 2.19 Å"}, "shortest_distances_of_other_pairs_Å": {"Li–U": 3.27, "Li–Pa": 3.47, "Li–Li": 3.64}, "lowest_mixture_of_other_formulas": [{"formula": "LiPaO3", "space_group": "Cmcm", "share_of_atoms": 0.5, "formation_energy_eV_per_atom": -3.414, "structure_is_from": "our own calculations"}, {"formula": "LiUO3", "space_group": "R3c", "share_of_atoms": 0.5, "formation_energy_eV_per_atom": -3.189, "structure_is_from": "the Materials Project"}], "energy_above_that_mixture_meV_per_atom": 22}, "notes_on_the_results": {"notes": ["Another state ties with parallel spins, which are shown by convention.", "The lowest orders that were compared lie within 1 meV per magnetic atom of each other, so in this method the crystal would order only below about 10 K, if at all, unless other pairs of spins couple more strongly.", "Through its 6 O, Li shares a face with 1 Pa, edges with 3 Li and 3 U, and corners with 3 Pa. Through its 6 O, Pa shares faces with 2 Li, and corners with 6 Li and 6 U. Through its 6 O, U shares edges with 6 Li, and corners with 6 Pa.", "The magnetic order is undecided, since the lowest states are too close to rank with confidence.", "The gap depends on the order: in r²SCAN and on the same k-points, another state, with opposed spins and no net moment, has a gap that is 0.09 eV wider.", "The band gap is direct, at Γ. Both edges of the gap belong to the majority spin. The valence bands are as high at the zone-boundary point k = (0, 0, 1.5), to within 0.01 eV. r²SCAN puts the filled 5f levels of uranium too high and the empty ones too low, so the real gap may be much wider than r²SCAN's, as it was by 1.5 to 2 eV in our tests of three dioxides. Here k is in the reciprocal axes of the conventional cell."]}, "run_times": {"relaxation_and_ground_state": ["The learned potential PET-OMat, first guess at the structure, which DFT may not use (10 atoms): 9 s on 4 vCPUs (Intel Xeon).", "r²SCAN single point, 7 runs: from 6 s (10 atoms, 81 k-points, light settings) to 16 s (20 atoms, 49 k-points, spin-polarised, light settings) on 4 vCPUs, summing to 68 s.", "r²SCAN single point, 5 runs (spin-polarised): from 8 s (10 atoms, 7×7×7 k-mesh) to 15 s (20 atoms, 196 k-points) on 16 vCPUs, summing to 54 s.", "r²SCAN relaxation (10 atoms, 81 k-points, spin-polarised, 9 steps): 31 s on 16 vCPUs (AMD EPYC).", "r²SCAN single point with band energies, 2 runs (10 atoms, 392 k-points, spin-polarised): 18 s (bands at 14 k-points) and 21 s (bands at 90 k-points) on 16 vCPUs (Intel Xeon).", "r²SCAN single point with band energies (10 atoms, 4×4×4 k-mesh, bands at 15 k-points, spin-polarised): 11 s on 4 vCPUs (AMD EPYC).", "r²SCAN+SOC single point with band energies, 2 runs (10 atoms, 4×4×4 k-mesh): 8 s (bands at 15 k-points) and 12 s (with a search for the band edges over many further k-points) on 16 vCPUs (AMD EPYC).", "Together these used 44 vCPU-minutes."]}}